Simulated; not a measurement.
{"formula": "K2SrMnBr6", "space_group": "P2_1/c", "property": "orbital make-up of the electronic states", "method": {"name": "r²SCAN+U+rVV10 (U = 1.7 eV on Mn), with Löwdin's projections of the states", "program": "our DFT code", "known_error": "In our tests on eleven compounds of Cr to Ni, VASP's U, which acts on other orbitals than our DFT code's, gave the d states 1 to 9 points more of the valence edge, in one made the lowest empty state another band's, and moved the d states' centre up by up to 0.4 eV and the anion's p down by up to 0.6 in the five where those were compared, while another choice of orbitals often changes a share by 10 to 60% of itself."}, "notes": ["Our DFT code projects the states on free atoms' orbitals, made orthogonal by Löwdin's method, and our own script averages over energy, so counts and shares are approximate.", "A shell's centre is the mean energy of the middle 80% of its filled states, over all its element's atoms, and its marks are the means around their 10% and 90% points. Its count includes its share of the bonds, so a formally empty shell has one too.", "Energies are from the valence-band top, and states are counted down to −12 eV, or −17 for K 3p and Br 4p. A shell may have gaps between its marks, so its centre is a mean and needn't be a level. Weight in a distant band can pull a mark far out, and the centre too.", "The U lowers the filled states of the shell that it acts on and raises the empty ones, so these figures depend on its size.", "The shares of the highest filled and the lowest empty state are means over any states that are degenerate with them. Those within 0.3 eV can differ, since a flatter band nearby can outweigh that state.", "The rest of the states lies in shells that aren't named, such as most elements' outer s, or in no orbital, as between the atoms. At the lowest empty state it is so large that the named shells are a poor description. Most metals' empty p shells aren't projected on, so their neighbours' counts and shares take in part of that weight.", "The empty d shell of Sr is projected on for the shares, and not for the counts.", "The d shell of Sr is wide enough to take in part of the neighbours' states, so its weight in the filled states can be too high.", "These states are calculated without spin–orbit coupling, which would split Br 4p.", "The remaining notes are on the crystal's structure and ground state.", "In our tests on five chlorides and bromides, the gap in r²SCAN with a U was up to 1.5 eV too narrow.", "r²SCAN+U+rVV10 can choose the wrong magnetic order, or give one to a crystal that really has none."], "caution": "The crystal's structure or ground state is in some doubt; see the notes after the results.", "values": {"filled_shells": {"K 3p": {"electrons_per_atom": 6.0, "centre_eV": -12.02, "lower_mark_eV": -12.1, "upper_mark_eV": -12.0}, "Mn 3d": {"electrons_per_atom": 5.2, "centre_eV": -2.94, "lower_mark_eV": -3.6, "upper_mark_eV": -0.8}, "Br 4p": {"electrons_per_atom": 5.7, "centre_eV": -1.36, "lower_mark_eV": -2.7, "upper_mark_eV": -0.5}}, "shares_within_0.3_eV_of_the_valence_band_top_percent": {"Br 4p": 74, "Mn 3d": 22, "Sr 4d": 2, "the rest": 2}, "shares_within_0.3_eV_of_the_conduction_band_bottom_percent": {"Mn 3d": 88, "Sr 4d": 3, "Br 4p": 2, "the rest": 7}, "shares_of_the_highest_filled_state_percent": {"Br 4p": 76, "Mn 3d": 22, "the rest": 2}, "shares_of_the_lowest_empty_state_percent": {"Mn 3d": 27, "Sr 4d": 6, "Br 4p": 3, "the rest": 64}}, "structure": {"cell": {"a": 7.412, "b": 7.951, "c": 13.059, "beta": 123.88}, "sites": [["K", "4e", 0.2861, 0.0864, 0.7541], ["Sr", "2a", 0, 0, 0], ["Mn", "2d", 0.5, 0, 0.5], ["Br", "4e", 0.1536, 0.0279, 0.266], ["Br", "4e", 0.2543, 0.6782, 0.0547], ["Br", "4e", 0.3864, 0.2069, 0.0569]], "relaxed_in": "r²SCAN+U+rVV10 (U = 1.7 eV on Mn)", "starting_structure": "a calculated one from the Alexandria database"}, "ground_state": {"method": "r²SCAN+U+rVV10", "program": "our DFT code", "energy_above_hull_meV_per_atom": 31, "magnetic_order": "antiferromagnetic", "kind_of_order_is_decided_in_this_method": false}, "notes_on_the_results": {"notes": ["The highest energy at which K 3p holds most of the states is −11.90 eV, and the next band begins 8.20 eV above that.", "The remaining notes are on the crystal's structure and ground state.", "The magnetic order is undecided, since the lowest states are too close to rank with confidence. The spins lie 7.4 Å or more apart and hardly couple, so they would be paramagnetic at all but the lowest temperatures.", "The gap depends on the order: in r²SCAN+U+rVV10 and on the same k-points, another state, with a net moment of 5.0 μB per formula unit, has a gap that is 0.09 eV narrower."]}, "run_times": {"this_property": ["Our DFT code, r²SCAN+U+rVV10 single point with density of states, 2 runs (20 atoms, 48 k-points, 280-point k-mesh for the density of states, spin-polarised): 3.0 to 5.0 min each on 16 vCPUs.", "Of these, the runs added for the analysis of the shells (methods run: r²SCAN+U+rVV10) used 81 vCPU-minutes.", "Of these, the runs added for the analysis of the band edges (methods run: r²SCAN+U+rVV10) used 48 vCPU-minutes.", "A calculation may also rest on runs that weren't added for it."]}}